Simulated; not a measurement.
{"formula": "AgMg2GaS4", "space_group": "I-42m", "property": "refractive index and optical absorption", "method": {"name": "r²SCAN by independent particles, moved to HSE06's gap, without excitons, local fields, phonons or spin–orbit coupling", "program": "dft", "known_error": "In our tests on 54 crystals with direct gaps over 1.2 eV, it missed the refractive index measured below the gap by 3% on average, while Abbe numbers were about a quarter too high, and absorption near the edge was often only half the measured."}, "notes": ["The onsets share the error of HSE06's gap. In our tests on 80 compounds of Cu or Ag, HSE06 missed the measured gap by 0.35 eV on average, and was usually too narrow.", "The remaining notes are on the crystal's structure and ground state.", "r²SCAN puts Cu's and Ag's filled d levels too high, so such a compound's gap is typically 0.6 to 1.1 eV too narrow, and can close."], "values": {"refractive_index_at_long_wavelengths": 2.17, "electronic_permittivity": 4.71, "refractive_index_at_589_nm": 2.26, "refractive_index_at_589_nm_by_polarisation": {"across c": 2.28, "along c": 2.23}, "birefringence_at_long_wavelengths": 0.037, "birefringence_at_589_nm": 0.046, "abbe_number": 18, "onset_of_direct_absorption_at_1_per_μm_eV": 3.41, "onset_above_band_gap_eV": 0.14, "onset_of_direct_absorption_at_10_per_μm_eV": 4.27, "direct_absorption_at_589_nm_per_μm": 0, "efficiency_of_an_ideal_solar_cell_0.5_μm_thick_by_direct_absorption_percent": 1.7}, "structure": {"cell": {"a": 5.737, "c": 10.746}, "sites": [["Ag", "2a", 0, 0, 0], ["Mg", "4d", 0, 0.5, 0.25], ["Ga", "2b", 0, 0, 0.5], ["S", "8i", 0.2286, 0.2286, 0.3763]], "relaxed_in": "r²SCAN", "starting_structure": "a calculated one from the Alexandria database"}, "ground_state": {"method": "r²SCAN", "program": "dft", "energy_above_hull_meV_per_atom": 12, "magnetic_order": "none"}, "notes_on_the_results": {"notes": ["Every transition is moved up by 0.61 eV, which makes the least direct gap 3.33 eV, as in HSE06. The band gap in HSE06 is 3.27 eV, and without phonons nothing is absorbed between the two.", "The transition across r²SCAN's least direct gap, at Γ, is allowed: its Kane energy 2|p|²/m is 2.2 eV, as a mean over polarisations (0.00 across c and 6.6 along c). Another strong transition lies only 0.09 eV higher, and isn't counted.", "Some polarisation reaches 1 per μm at 3.35 eV, and at 3.44 eV all of them do, a spread of 0.09 eV. By axis, it is first reached at 3.44 eV across c and 3.35 eV along c.", "Up to 10 eV, the mean ε₂, smoothed, has peaks of 4.3 at 4.6 eV and 9.2 at 8.0 eV."]}, "run_times": {"this_property": ["HSE06 single point with band energies (8 atoms, 75 k-points, bands at 1 k-point): 19 s on 16 vCPUs (AMD EPYC).", "r²SCAN single point with independent-particle optics, 2 runs (8 atoms, 5×5×5 k-mesh): 6 s (1 k-point for the optics, 16 empty bands) and 54 s (34 empty bands) on 4 vCPUs (AMD EPYC).", "Together these used 9.1 vCPU-minutes."]}}